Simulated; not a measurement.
{"formula": "PdCm2O4", "space_group": "Cmce", "property": "band gap", "method": {"name": "HSE06, without phonons or spin–orbit coupling", "program": "dft", "known_error": "We have no test on such magnets, and in our tests on four magnetic dioxides of actinides HSE06 missed the measured gap by 0.3 eV on average."}, "notes": ["HSE06's band edges were sought on its k-mesh, at points where the ground state's bands lie at or near their edges, and where its own levels pointed to a narrower gap. So a place that symmetry doesn't fix is usually taken from those bands, and is only rough.", "HSE06 with spin–orbit coupling isn't set up here for magnets.", "Coordinates of k are in the reciprocal axes of the conventional cell.", "The remaining notes are on the crystal's structure and ground state.", "Nearly all the compounds of Cm from which the hull is built are copies of like elements' compounds, so a missing competing phase is likelier than usual.", "Without a U, r²SCAN can turn an insulating oxide or halide with moments into a metal.", "r²SCAN can choose the wrong magnetic order in a metal."], "structure": {"cell": {"a": 12.463, "b": 5.646, "c": 5.641}, "sites": [["Pd", "4a", 0, 0, 0], ["Cm", "8d", 0.3449, 0, 0], ["O", "8e", 0.25, 0.2391, 0.25], ["O", "8f", 0, 0.189, 0.689]], "relaxed_in": "r²SCAN", "starting_structure": "a guess, made by putting other elements into another crystal's structure, with its cell estimated from like compounds, by learned potentials and a fit to DFT's volumes"}, "values": {"band_gap_eV": 1.26, "gap_type": "indirect", "valence_top_at": "near k = (0, 0, 0.18)", "conduction_bottom_at": "zone-boundary point k = (1, 0, 0)", "least_direct_gap_eV": 1.33, "least_direct_gap_at": "Γ", "band_gap_with_spin_orbit_eV": null}, "ground_state": {"method": "r²SCAN", "program": "dft", "energy_above_hull_meV_per_atom": 11, "band_gap_eV": 0.0, "band_gap_with_spin_orbit_eV": 0.0, "magnetic_order": "antiferromagnetic"}, "notes_on_the_results": {"notes": ["The structure was relaxed as a metal's, since r²SCAN leaves it no gap.", "The remaining notes are on the crystal's structure and ground state.", "Spin–orbit coupling takes the ground state's density of states at the Fermi level from 0.22 to 0.48 per eV per atom."]}, "run_times": {"this_property": ["HSE06 single point with band energies (14 atoms, 90 k-points, bands at 7 k-points, spin-polarised): 7.4 min on 16 vCPUs (Intel Xeon)."]}}